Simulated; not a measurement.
{"formula": "KSr(CO3)F", "space_group": "P-6m2", "property": "Seebeck coefficient against doping and temperature", "of": {"carriers": "electrons"}, "method": {"name": "Boltzmann equation at a constant relaxation time, on HSE06's bands with spin–orbit coupling, as our own script fitted them to its levels and r²SCAN's", "program": "The DFT code and BoltzTraP2 26.3.1", "known_error": "In our only tests with gaps over 1 eV in r²SCAN, on three oxides and TiCoSb, whose gaps reach 2.2 eV, it fell short of all 14 measured coefficients, typically by a third."}, "notes": ["BoltzTraP2 interpolated the bands from 60 k-points that symmetry leaves distinct, and misses further points near the edges by about 1 meV.", "Each mass is that of one parabolic band with as many electrons and the same conductivity or Seebeck coefficient.", "The values without an axis are for grains of all orientations side by side.", "While one sign of carrier conducts, the coefficient depends on how the relaxation time changes with energy, and not on its length. The second set of values has scattering in proportion to the density of states, which in doped crystals missed measurements by more, nearly always falling short, and sometimes had the wrong sign.", "The highest power factor is sought among the dopings of 10¹⁷ to 10²¹ per cm³ that give the coefficient the carriers' own sign, and leave the Fermi level within 0.5 eV of the gap.", "Doping only moves the Fermi level in the static crystal's bands, which is crude at 10²¹ per cm³. Phonon drag and polarons are left out, and whether the crystal can be so doped or so heated isn't calculated.", "The remaining notes are on the crystal's structure and ground state.", "The gap in r²SCAN is typically 20 to 30% too narrow, by our tests."], "caution": "Some of these results are doubtful; see the notes after them.", "values": {"net_doping_per_cm3": [1e+18, 1e+19, 1e+20, 1e+21], "seebeck_coefficient_microvolt_per_K": {"300 K": [-430, -237, -82, null], "600 K": [-520, -324, -143, null], "900 K": [-573, -375, -188, null]}, "seebeck_coefficient_with_scattering_by_density_of_states_microvolt_per_K": {"300 K": [-381, -194, -56, null], "600 K": [-473, -278, -107, null], "900 K": [-525, -328, -146, null]}, "seebeck_coefficient_by_axis_microvolt_per_K": {"a": {"300 K": [-430, -237, -82, null], "600 K": [-520, -323, -143, null], "900 K": [-572, -375, -187, null]}, "c": {"300 K": [-430, -238, -82, null], "600 K": [-520, -324, -144, null], "900 K": [-573, -376, -188, null]}}, "conductivity_over_relaxation_time_1e18_per_ohm_m_s": {"300 K": [0.046, 0.46, 4.5, null], "600 K": [0.045, 0.45, 4.4, null], "900 K": [0.044, 0.44, 4.4, null]}, "conductivity_over_relaxation_time_by_axis_1e18_per_ohm_m_s": {"a": {"300 K": [0.044, 0.44, 4.3, null], "600 K": [0.043, 0.43, 4.2, null], "900 K": [0.042, 0.42, 4.1, null]}, "c": {"300 K": [0.05, 0.5, 4.9, null], "600 K": [0.049, 0.49, 4.9, null], "900 K": [0.048, 0.48, 4.8, null]}}, "fermi_level_above_the_conduction_band_bottom_eV": {"300 K": [-0.06, 0.0, 0.12, null], "600 K": [-0.18, -0.06, 0.1, null], "900 K": [-0.32, -0.14, 0.08, null]}, "conductivity_mass_in_electron_masses": {"300 K": [0.62, 0.62, 0.63, null], "600 K": [0.63, 0.63, 0.64, null], "900 K": [0.64, 0.64, 0.65, null]}, "seebeck_mass_in_electron_masses": {"300 K": [0.61, 0.61, 0.62, null], "600 K": [0.61, 0.61, 0.62, null], "900 K": [0.62, 0.62, 0.62, null]}, "highest_power_factor_over_relaxation_time_1e10_W_per_m_K2_s": {"300 K": 3.3, "600 K": 9.1, "900 K": 16}, "doping_at_that_power_factor_per_cm3": {"300 K": 4e+19, "600 K": 1e+20, "900 K": 2e+20}, "seebeck_coefficient_at_that_power_factor_microvolt_per_K": {"300 K": -130, "600 K": -133, "900 K": -136}, "gap_of_these_bands_eV": 5.91}, "structure": {"cell": {"a": 5.247, "c": 4.71}, "sites": [["K", "1a", 0, 0, 0], ["Sr", "1d", "1/3", "2/3", 0.5], ["C", "1f", "2/3", "1/3", 0.5], ["O", "3k", 0.8086, 0.1914, 0.5], ["F", "1c", "1/3", "2/3", 0]], "relaxed_in": "r²SCAN", "starting_structure": "a measured one from the Crystallography Open Database"}, "ground_state": {"method": "r²SCAN", "program": "dft", "energy_above_hull_meV_per_atom": 8, "magnetic_order": "none"}, "notes_on_the_results": {"notes": ["The bands are r²SCAN's, corrected by a fit to HSE06's own levels at 60 k-points. Near the edges the fit misses a point that is left out of it by about 1 meV, on average.", "The bands have a gap of 5.91 eV, against a gap of 4.72 eV in r²SCAN with spin–orbit coupling.", "Within 0.3 eV of their bottom, the conduction bands have minima at Γ (one valley).", "A null Seebeck coefficient at one doping is where the Fermi level would lie over 0.5 eV beyond the gap, which wasn't calculated."]}, "run_times": {"this_property": ["r²SCAN+SOC single point with band energies, 2 runs (7 atoms, 5×5×5 k-mesh): 8 s (bands at 40 k-points) and 10 s (bands at 52 k-points) on 16 vCPUs (AMD EPYC).", "r²SCAN+SOC single point with band energies (7 atoms, 5×5×5 k-mesh, bands at 12 k-points): 11 s on 4 vCPUs (AMD EPYC).", "Gaussian-process model of a hybrid's correction to the bands, 3 runs: 1 to 2 s each on 4 vCPUs (AMD EPYC), summing to 4 s.", "HSE06+SOC single point with band energies, 2 runs (7 atoms, 4×4×4 k-mesh, light settings): 1.8 min (bands at 28 k-points) and 1.8 min (bands at 20 k-points) on 16 vCPUs (AMD EPYC).", "BoltzTraP2, band interpolation and Boltzmann transport (7 atoms, 4 bands, 60 irreducible k-points): 4 s on 4 vCPUs (AMD EPYC).", "BoltzTraP2, band interpolation and search for valleys (7 atoms, 4 bands, 60 irreducible k-points): 2 s on 4 vCPUs (AMD EPYC).", "Together these used 64 vCPU-minutes."]}}